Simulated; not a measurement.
{"formula": "CeY2UO8", "space_group": "Pmmm", "property": "spin–orbit splittings at the band edges", "method": {"name": "r²SCAN with spin–orbit coupling", "program": "dft", "known_error": "In our tests on 11 semiconductors with no atom heavier than tellurium, r²SCAN's split-off energies were typically 5% under the measured ones (in Carrier and Wei, arXiv:cond-mat/0403409), while its gaps are usually too narrow, and its spin splittings have had only one test against measurement (Sakano et al., arXiv:1205.3005)."}, "notes": ["The bands, and so the gap, were made self-consistent with spin–orbit coupling, with no atom moved.", "The crystal has an inversion, which with time reversal keeps every level twofold, so no band's spins are split.", "Coordinates of k are in the reciprocal axes of the conventional cell.", "The remaining notes are on the crystal's structure and ground state.", "Where empty 5f levels set the gap, that in r²SCAN can be far narrower than a hybrid functional's, and we haven't tested it against measurement."], "structure": {"cell": {"a": 3.79, "b": 5.347, "c": 7.529}, "sites": [["Ce", "1a", 0, 0, 0], ["Y", "2t", 0.5, 0.5, 0.25], ["U", "1c", 0, 0, 0.5], ["O", "2o", 0.5, 0.2488, 0], ["O", "2p", 0.5, 0.2317, 0.5], ["O", "4u", 0, 0.2399, 0.2692]], "relaxed_in": "r²SCAN", "starting_structure": "a calculated one from the Alexandria database"}, "values": {"r²SCAN_gap_without_the_coupling_eV": 1.69, "r²SCAN_gap_with_the_coupling_eV": 1.59, "valence_top_at": "zone-boundary point k = (0.5, 0, 0)", "conduction_bottom_at": "zone-boundary point k = (0.5, 0.5, 0)", "valence_spin_splitting_meV": 0, "valence_spin_splitting_coefficient_α_eV_Å": 0, "conduction_spin_splitting_meV": 0, "conduction_spin_splitting_coefficient_α_eV_Å": 0}, "ground_state": {"method": "r²SCAN", "program": "dft", "energy_above_hull_meV_per_atom": 8, "magnetic_order": "none"}, "notes_on_the_results": {"notes": ["Without the coupling, neither edge is a threefold level that lies clear of the other bands, so no split-off energy is given."]}, "run_times": {"this_property": ["r²SCAN+SOC single point with band energies (12 atoms, 60 k-points, with a search for the band edges over many further k-points): 26 s on 16 vCPUs (Intel Xeon)."]}}